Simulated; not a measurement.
{"formula": "Au4Zn5", "space_group": "C2/m", "property": "electric field gradients and quadrupole couplings", "method": {"name": "r²SCAN", "program": "dft", "known_error": "These runs use's own PAW data, which differ from the ground state's."}, "notes": ["The gradients are for atoms at rest. Vzz is the tensor's principal value of largest size. A coupling is the size of eQVzz/h, for the isotope's tabulated quadrupole moment Q (Stone, IAEA, INDC(NDS)-0833, 2021). A site's number counts its element's sites in the structure's order.", "Spin–orbit coupling is left out, which can move the gradients at and beside Au. In our tests it moved some heavy elements' by next to nothing, and Bi's in Bi₂Se₃ by over half."], "caution": "Some of these results are doubtful; see the notes after them.", "structure": {"cell": {"a": 8.608, "b": 3.987, "c": 8.417, "beta": 104.58}, "sites": [["Au", "4i", 0.0298, 0, 0.3371], ["Au", "4i", 0.3411, 0, 0.1126], ["Zn", "2a", 0, 0, 0], ["Zn", "4i", 0.3205, 0, 0.779], ["Zn", "4i", 0.3436, 0, 0.4424]], "relaxed_in": "r²SCAN", "starting_structure": "a calculated one from the Alexandria database"}, "values": {"sites": {"Au1": {"Vzz_1e21_V_per_m2": -2.5, "asymmetry": 0.84, "Vzz_axis": "at 41° to its shortest bond (to Zn)", "isotope": "197Au", "quadrupole_coupling_size_MHz": 33.1, "highest_NQR_line_MHz": 18.4}, "Au2": {"Vzz_1e21_V_per_m2": 7.63, "asymmetry": 0.23, "Vzz_axis": "at 47° to its shortest bond (to Zn)", "isotope": "197Au", "quadrupole_coupling_size_MHz": 101, "highest_NQR_line_MHz": 50.9}, "Zn1": {"Vzz_1e21_V_per_m2": 1.68, "asymmetry": 0.15, "isotope": "67Zn", "quadrupole_coupling_size_MHz": 4.95, "highest_NQR_line_MHz": 1.48}, "Zn2": {"Vzz_1e21_V_per_m2": 2.46, "asymmetry": 0.15, "isotope": "67Zn", "quadrupole_coupling_size_MHz": 7.25, "highest_NQR_line_MHz": 2.16}, "Zn3": {"Vzz_1e21_V_per_m2": -2.47, "asymmetry": 0.13, "isotope": "67Zn", "quadrupole_coupling_size_MHz": 7.29, "highest_NQR_line_MHz": 2.18}}}, "ground_state": {"method": "r²SCAN", "program": "dft", "energy_above_hull_meV_per_atom": 27, "magnetic_order": "none"}, "notes_on_the_results": {"notes": ["At Au1, a coarser mesh of k-points changes the gradient by 14%.", "By Löwdin's projections in the DFT code, Au1's d orbitals hold 9.77 electrons, and dxy + dx²−y² − (dxz + dyz)/2 − dz² is 0.00, with z along the axis of Vzz; Au2's d orbitals hold 9.78 electrons, and dxy + dx²−y² − (dxz + dyz)/2 − dz² is −0.01, with z along the axis of Vzz. These counts move charge from anions to cations, so they compare only between sites with like neighbours, and to about 0.03 electron. A positive imbalance makes Vzz more positive, but uneven p orbitals, which aren't counted, often outweigh it.", "The gradient at Au1 and Au2 is less sure than the known error says. Those of linear gold(I) were 11 to 38% too small, and those of square-planar gold(III) up to 1.9 mm/s off, most of all where the measured one is near zero.", "At Zn1, Zn2 and Zn3, a coarser mesh of k-points may change the gradient by up to a quarter, or by 0.04 × 10²¹ V/m² where it is small.", "Where the asymmetry is near 1, Vzz's sign and axis say little.", "The remaining notes are on the crystal's structure and ground state.", "The crystal's relaxation began in space group P-1 with 9 atoms in the primitive cell, and ended within 0.03 Å of the higher symmetry of space group C2/m."]}, "run_times": {"this_property": ["r²SCAN single point with electric field gradients (9 atoms, 2,992 k-points): 87 s on 16 vCPUs (Intel Xeon).", "r²SCAN single point with electric field gradients on a coarser k-mesh as a check (9 atoms, 1,512 k-points): 58 s on 16 vCPUs (Intel Xeon).", "r²SCAN single point (9 atoms, 726 k-points): 33 s on 16 vCPUs (AMD EPYC).", "Together these used 47 vCPU-minutes."]}}